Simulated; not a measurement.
{"formula": "BaPt(AsO4)2", "space_group": "C2/m", "property": "band gap under pressure", "method": {"name": "r²SCAN, from cells of slightly less and more volume with the shape and atoms relaxed, at 0 K", "program": "dft", "known_error": "In our tests of r²SCAN on nine mostly stiff crystals without moments, the gap's dE/d ln V was on average 1.0 eV from the measured one and its dE/dP 7 meV per GPa, though a soft crystal's error per GPa can be many times that."}, "notes": ["The slopes leave out spin–orbit coupling, which can change them.", "The remaining notes are on the crystal's structure and ground state.", "In our tests on compounds of Rh, Ir, Pd, Pt or Au with oxygen or a halogen, the gap in r²SCAN was typically 30 to 50% narrower than HSE06's, which may itself be too wide."], "structure": {"cell": {"a": 8.154, "b": 5.436, "c": 7.888, "beta": 95.17}, "sites": [["Ba", "2a", 0, 0, 0], ["Pt", "2c", 0, 0, 0.5], ["As", "4i", 0.3732, 0, 0.6948], ["O", "4i", 0.2443, 0, 0.5148], ["O", "4i", 0.312, 0, 0.8899], ["O", "8j", 0.0001, 0.2466, 0.3108]], "relaxed_in": "r²SCAN", "starting_structure": "a calculated one, made by putting other elements into a structure from the Materials Project or the Crystallography Open Database and relaxing it with the learned potential PET-OMat"}, "values": {"gap_slope_with_pressure_meV_per_GPa": 29.9, "gap_slope_with_log_volume_eV": -1.7, "least_direct_gap_slope_with_log_volume_eV": -2.84, "hydrostatic_bulk_modulus_GPa": 56.7}, "ground_state": {"method": "r²SCAN", "program": "dft", "energy_above_hull_meV_per_atom": 21, "band_gap_eV": 1.96, "band_gap_with_spin_orbit_eV": 2.05, "magnetic_order": "none"}, "notes_on_the_results": {"notes": ["With 2% less and more volume (steps of 0.02 in ln V), and the shape and atoms relaxed, the pressure changes by +1.18 and −1.09 GPa, which is a bulk modulus of 56.7 GPa. Each 1% of volume changes a by 0.50%, b by 0.10% and c by 0.36%, and the angles too.", "The r²SCAN gap changes by +34 meV when squeezed and by −34 meV when stretched, so dE/d ln V is −1.70 eV and dE/dP is 29.9 meV per GPa.", "The least direct gap changes by +57 meV when squeezed and by −56 meV when stretched, so its dE/d ln V is −2.84 eV and its dE/dP is 50.0 meV per GPa."]}, "run_times": {"this_property": ["r²SCAN relaxation in a fixed cell, 7 runs (12 atoms, 240 k-points): from 10 s (2 steps) to 22 s (6 steps) on 16 vCPUs (AMD EPYC), summing to 1.7 min.", "r²SCAN single point with band energies, 3 runs (12 atoms, 63 k-points, bands at 55 k-points): 20 to 21 s each on 4 vCPUs (AMD EPYC), summing to 61 s.", "Together these used 32 vCPU-minutes."]}}